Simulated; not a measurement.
{"material": "PdSn₃ on H-terminated diamond(110)", "family": "contacts to diamond", "design": {"semiconductor": "diamond", "face": "(110)", "contact": "PdSn3", "termination": "H"}, "name": "PdSn₃ on H-terminated diamond(110)", "semiconductor": "diamond", "semiconductor_face": "(110)", "contact": "PdSn3", "contact_structure": "relaxed from COD 1536193", "contact_space_group": "Cmce", "spin": "none, so any magnetic order is left out", "terminating_element": "H", "segregated_element": null, "method": "Periodic cells of alternating semiconductor and contact, each with two interfaces and its own orientation of the contact, which takes the strain. The learned potential PET-MAD chose each cell's endings and arrangement. Our DFT code then relaxed all but the semiconductor's middle in r²SCAN (PAW, 480 eV). A barrier joins r²SCAN's Fermi level to the bulk's HSE06 band edges through the electrostatic potential in that middle, with spin–orbit coupling in the valence edge. It and the interface energy are means of the cell's two interfaces. The interface energy is against the bulk semiconductor and the strained contact, whose strain energy is the learned potential's, at the chemical potentials given, which are in the middle of any range that is left free, and against the pure element for any added atoms. That with no reservoir has each cell at the potentials that favour it least, of those that the two crystals allow. A relaxation has settled once its forces are under 0.12 eV/Å and the next step promises under 0.03 eV, or once they are under 0.35 eV/Å and two steps have gained under 0.03 eV.", "check_against_measurements": {"summary": "This method failed its comparison with measurements on such contacts. Against published hole barriers of 38 contacts on bare or terminated diamond, it was 0.62 eV off (root mean square), and 0.31 eV too high on average. The difference between two contacts or terminations was 0.66 eV off, which ties with the 0.67 eV of predicting none. Compounds and interface energies are unchecked. That comparison came before terminated faces were made to keep their order, and a rerun of most of those cases was no better. The calculated gap is 5.30 eV, against a measured 5.47 (as quoted by Baumann and Nemanich, Journal of Applied Physics 83, 2072, 1998). So these values are this method's, and aren't known to be a real contact's.", "properties": {}}, "notes": ["with one cell, the barrier is that of the arrangement found, and another search could give a different one", "the interface energy includes the added atoms' binding, against their own gas or crystal, so it can be negative", "every interface is clean and at 0 K; the search lets the outer 3 to 4 Å of each crystal mix, which for a reactive metal can take up most or all of the contact, as that may be only 11 Å thick", "the search is short and can miss the lowest arrangement, and the barriers have no image lowering or band bending", "the k-mesh is shifted to leave out the zone's centre, so states at a band's very edge aren't sampled; a negative barrier means that the Fermi level lies in the band, and its size is rough", "VASP supplied the band edges' small steps from the k-mesh to the true extrema, and the spin–orbit shift", "each face has one terminating atom for each of its outer atoms, and the search favoured arrangements that keep that layer on it under the contact"], "caution": "Some of these results are doubtful; see the notes after them.", "electron_barrier_eV": 4.87, "hole_barrier_eV": 0.43, "hse06_band_gap_eV": 5.3, "interface_energy_J_per_m2": -0.4, "interface_energy_with_no_reservoir_J_per_m2": -0.28, "values_are": "means over the cells", "cells_without_a_result": 0, "barrier_standard_error_eV": 0.14, "barrier_standard_error_is": "from the 0.14 eV by which such a contact's cells usually scatter", "chemical_potentials_against_the_elements_eV": {"C": 0.0, "Pd": -0.6, "Sn": -0.2}, "cells": [{"contact_face": "(110)", "contact_strains_percent": [-5.6, -5.8], "area_angstrom2": 53.8, "formula": "C192H24Pd6Sn22", "electron_barrier_eV": 4.87, "hole_barrier_eV": 0.43, "interface_energy_J_per_m2": -0.4, "k_mesh": [4, 4, 1], "largest_force_eV_per_angstrom": 0.137, "relaxation_settled": true, "thickest_mixed_layer_angstrom": 0.0, "contact_atoms": 28, "contact_atoms_over_3.6_angstrom_from_the_semiconductors": 28, "structure_from_the_learned_potential": {"lattice_angstrom": [[5.035, 3.561, 0.0], [-5.035, 7.121, 0.0], [-1.694, 3.497, 37.677]], "species": ["Pd", "Sn", "Sn", "Pd", "Sn", "Sn", "Sn", "Sn", "H", "H", "H", "H", "H", "H", "H", "H", "H", "H", "H", "H", "C", "C", "C", "C", "C", "C", "C", "C", "C", "C", "C", "C", "C", "C", "C", "C", "C", "C", "C", "C", "C", "C", "C", "C", "C", "C", "C", "C", "C", "C", "C", "C", "C", "C", "C", "C", "C", "C", "C", "C", "C", "C", "C", "C", "C", "C", "C", "C", "C", "C", "C", "C", "C", "C", "C", "C", "C", "C", "C", "C", "C", "C", "C", "C", "C", "C", "C", "C", "C", "C", "C", "C", "C", "C", "C", "C", "C", "C", "C", "C", "C", "C", "C", "C", "C", "C", "C", "C", "C", "C", "C", "C", "C", "C", "C", "C", "C", "C", "C", "C", "C", "C", "C", "C", "C", "C", "C", "C", "C", "C", "C", "C", "C", "C", "C", "C", "C", "C", "C", "C", "C", "C", "C", "C", "C", "C", "C", "C", "C", "C", "C", "C", "C", "C", "C", "C", "C", "C", "C", "C", "C", "C", "C", "C", "C", "C", "C", "C", "C", "C", "C", "C", "C", "C", "C", "C", "C", "C", "C", "C", "C", "C", "C", "C", "C", "C", "C", "C", "C", "C", "C", "C", "C", "C", "C", "C", "C", "C", "C", "C", "C", "C", "C", "C", "C", "C", "C", "C", "C", "C", "C", "C", "H", "H", "H", "H", "H", "H", "H", "H", "H", "H", "H", "H", "Sn", "Sn", "Sn", "Sn", "Sn", "Pd", "Sn", "Pd", "Sn", "Sn", "Sn", "Sn", "Pd", "Sn", "Sn", "Pd", "Sn", "Sn", "Sn", "Sn"], "cartesian_positions_angstrom": [[-0.648, 7.219, -16.24], [0.02, 2.495, -15.667], [1.72, 6.703, -15.091], [2.664, 2.212, -15.282], [-1.163, 5.09, -14.506], [-3.675, 7.332, -13.821], [3.314, 4.33, -13.709], [-0.727, 8.093, -13.454], [0.004, 10.362, -10.325], [3.766, 4.762, -10.322], [1.248, 1.195, -10.322], [-1.263, 8.329, -10.32], [1.262, 4.756, -10.312], [-2.53, 6.804, -10.326], [2.521, 6.808, -10.318], [1.256, 8.325, -10.327], [-1.257, 4.756, -10.318], [2.526, 3.242, -10.317], [0.001, 3.241, -10.322], [-0.013, 6.803, -10.324], [-1.263, 1.798, -9.408], [1.255, 1.794, -9.407], [-3.778, 5.358, -9.41], [-1.261, 8.919, -9.402], [1.254, 5.362, -9.403], [-2.523, 6.212, -9.407], [-0.002, 9.768, -9.407], [2.515, 6.211, -9.404], [-1.265, 5.358, -9.407], [2.515, 2.646, -9.402], [-0.008, 6.211, -9.406], [-0.003, 2.648, -9.405], [-5.037, 7.122, -8.18], [-2.519, 7.121, -8.178], [-2.52, 3.564, -8.178], [-3.777, 8.006, -8.175], [2.513, 3.562, -8.177], [-0.003, 7.122, -8.177], [3.774, 4.446, -8.179], [-0.001, 3.563, -8.18], [1.256, 4.449, -8.177], [-1.261, 8.006, -8.174], [-1.261, 4.447, -8.177], [1.256, 8.007, -8.18], [2.515, 2.67, -6.918], [-0.002, 9.789, -6.92], [-0.005, 6.23, -6.92], [-2.519, 6.229, -6.92], [-0.002, 2.671, -6.922], [2.514, 6.229, -6.922], [1.257, 1.779, -6.917], [1.254, 5.341, -6.918], [-1.262, 5.338, -6.917], [-1.26, 1.779, -6.918], [-3.778, 5.34, -6.922], [-1.263, 8.901, -6.918], [2.515, 3.559, -5.659], [1.259, 4.449, -5.661], [-0.003, 7.12, -5.661], [-0.001, 3.561, -5.662], [-1.259, 4.45, -5.658], [-2.521, 7.12, -5.661], [-5.037, 7.12, -5.661], [-3.779, 8.01, -5.659], [1.256, 8.01, -5.661], [3.774, 4.447, -5.66], [-1.262, 8.01, -5.66], [-2.518, 3.561, -5.662], [1.257, 5.34, -4.404], [1.259, 1.779, -4.401], [-3.777, 5.34, -4.402], [-1.258, 1.781, -4.405], [-0.001, 6.23, -4.402], [2.518, 2.668, -4.402], [-1.259, 5.342, -4.401], [-2.518, 6.229, -4.401], [-1.261, 8.898, -4.401], [-0.003, 9.788, -4.404], [0.002, 2.67, -4.403], [2.516, 6.23, -4.402], [-2.518, 7.121, -3.147], [1.259, 8.011, -3.147], [2.518, 3.561, -3.147], [-3.777, 8.011, -3.147], [0.0, 3.561, -3.147], [3.777, 4.451, -3.147], [0.0, 7.121, -3.147], [-1.259, 4.451, -3.147], [0.0, 0.0, -3.147], [-1.259, 8.011, -3.147], [-2.518, 3.561, -3.147], [1.259, 4.451, -3.147], [-1.259, 8.902, -1.888], [-2.518, 6.231, -1.888], [3.777, 5.341, -1.888], [2.518, 2.67, -1.888], [1.259, 5.341, -1.888], [0.0, 2.67, -1.888], [-3.777, 5.341, -1.888], [0.0, 6.231, -1.888], [1.259, 1.78, -1.888], [0.0, 9.792, -1.888], [-1.259, 5.341, -1.888], [2.518, 6.231, -1.888], [0.0, 0.0, -0.629], [-1.259, 8.011, -0.629], [0.0, 3.561, -0.629], [3.777, 4.451, -0.629], [-2.518, 3.561, -0.629], [1.259, 4.451, -0.629], [-2.518, 7.121, -0.629], [1.259, 8.011, -0.629], [2.518, 3.561, -0.629], [1.259, 0.89, -0.629], [0.0, 7.121, -0.629], [-1.259, 4.451, -0.629], [1.259, 1.78, 0.629], [0.0, 9.792, 0.629], [1.259, 5.341, 0.629], [0.0, 2.67, 0.629], [-1.259, 5.341, 0.629], [2.518, 6.231, 0.629], [-1.259, 8.902, 0.629], [-2.518, 6.231, 0.629], [-1.259, 1.78, 0.629], [2.518, 2.67, 0.629], [-3.777, 5.341, 0.629], [0.0, 6.231, 0.629], [2.518, 3.561, 1.888], [1.259, 0.89, 1.888], [-2.518, 3.561, 1.888], [1.259, 4.451, 1.888], [0.0, 7.121, 1.888], [-1.259, 4.451, 1.888], [0.0, 0.0, 1.888], [-1.259, 8.011, 1.888], [0.0, 3.561, 1.888], [3.777, 4.451, 1.888], [-2.518, 7.121, 1.888], [1.259, 8.011, 1.888], [-1.259, 1.78, 3.147], [2.518, 2.67, 3.147], [-1.259, 5.341, 3.147], [2.518, 6.231, 3.147], [-3.777, 5.341, 3.147], [0.0, 6.231, 3.147], [1.259, 1.78, 3.147], [0.0, 9.792, 3.147], [1.259, 5.341, 3.147], [0.0, 2.67, 3.147], [-1.259, 8.902, 3.147], [-2.518, 6.231, 3.147], [-2.517, 3.561, 4.403], [0.001, 7.121, 4.402], [-2.517, 7.122, 4.402], [0.0, 3.563, 4.401], [-0.001, 0.001, 4.403], [1.259, 4.451, 4.402], [2.517, 3.561, 4.402], [-1.258, 8.01, 4.404], [-3.776, 8.011, 4.403], [1.259, 8.011, 4.402], [3.775, 4.45, 4.403], [-1.259, 4.451, 4.402], [1.259, 5.342, 5.66], [-0.002, 9.792, 5.661], [2.517, 6.231, 5.661], [-0.001, 2.672, 5.659], [-1.259, 8.902, 5.662], [-2.518, 6.231, 5.662], [-1.259, 5.341, 5.662], [-3.777, 5.341, 5.662], [1.258, 1.784, 5.66], [0.0, 6.231, 5.66], [2.519, 2.671, 5.66], [3.776, 5.343, 5.66], [1.259, 4.451, 6.919], [-1.259, 4.451, 6.922], [-5.037, 7.122, 6.92], [1.258, 8.01, 6.921], [-1.258, 8.01, 6.92], [3.775, 4.453, 6.92], [2.517, 3.561, 6.92], [-3.777, 8.011, 6.918], [-2.518, 7.122, 6.921], [0.001, 3.561, 6.919], [-0.0, 7.12, 6.92], [-2.518, 3.56, 6.921], [0.001, 6.228, 8.177], [3.778, 5.342, 8.182], [-1.258, 5.344, 8.181], [-2.518, 6.228, 8.179], [1.259, 1.782, 8.177], [2.518, 2.667, 8.178], [0.001, 9.789, 8.179], [1.259, 5.343, 8.178], [0.0, 2.668, 8.177], [-1.258, 8.904, 8.178], [2.518, 6.227, 8.18], [-3.776, 5.343, 8.18], [0.001, 7.139, 9.405], [3.777, 4.43, 9.409], [-3.775, 7.992, 9.407], [-0.002, 3.579, 9.406], [-2.516, 7.141, 9.408], [2.518, 3.579, 9.406], [0.001, 0.02, 9.409], [-2.518, 3.579, 9.409], [-1.26, 4.431, 9.408], [-1.256, 7.99, 9.404], [1.259, 4.429, 9.405], [1.258, 7.993, 9.409], [-0.003, 6.542, 10.319], [1.268, 1.466, 10.323], [-2.516, 6.542, 10.32], [-0.001, 2.98, 10.32], [3.782, 5.027, 10.323], [0.002, 10.106, 10.324], [2.509, 2.986, 10.323], [-1.254, 8.588, 10.318], [2.518, 6.547, 10.328], [1.261, 5.025, 10.321], [-1.256, 5.017, 10.33], [1.254, 8.583, 10.328], [0.239, 6.334, 13.472], [1.233, 2.944, 13.721], [-1.838, 3.493, 13.839], [0.64, 9.316, 14.497], [-2.236, 7.687, 15.117], [1.872, 5.065, 15.298], [-0.523, 1.222, 15.689], [0.148, 7.187, 16.247], [-0.639, 4.58, 16.31], [2.068, 2.838, 16.878], [-3.843, 5.714, 17.617], [2.12, 6.18, 17.832], [-0.255, 2.59, 18.221], [-1.29, 7.14, 18.567], [4.14, 3.638, 19.125], [-1.941, 4.63, 19.474], [0.716, 4.604, 19.861], [1.653, 1.508, 20.058], [0.768, 7.939, 20.812], [-1.555, 2.642, 21.381]]}, "structure_relaxed_in_r2scan": {"lattice_angstrom": [[5.035, 3.561, 0.0], [-5.035, 7.121, 0.0], [-1.836, 3.374, 37.577]], "species": ["Pd", "Sn", "Sn", "Pd", "Sn", "Sn", "Sn", "Sn", "H", "H", "H", "H", "H", "H", "H", "H", "H", "H", "H", "H", "C", "C", "C", "C", "C", "C", "C", "C", "C", "C", "C", "C", "C", "C", "C", "C", "C", "C", "C", "C", "C", "C", "C", "C", "C", "C", "C", "C", "C", "C", "C", "C", "C", "C", "C", "C", "C", "C", "C", "C", "C", "C", "C", "C", "C", "C", "C", "C", "C", "C", "C", "C", "C", "C", "C", "C", "C", "C", "C", "C", "C", "C", "C", "C", "C", "C", "C", "C", "C", "C", "C", "C", "C", "C", "C", "C", "C", "C", "C", "C", "C", "C", "C", "C", "C", "C", "C", "C", "C", "C", "C", "C", "C", "C", "C", "C", "C", "C", "C", "C", "C", "C", "C", "C", "C", "C", "C", "C", "C", "C", "C", "C", "C", "C", "C", "C", "C", "C", "C", "C", "C", "C", "C", "C", "C", "C", "C", "C", "C", "C", "C", "C", "C", "C", "C", "C", "C", "C", "C", "C", "C", "C", "C", "C", "C", "C", "C", "C", "C", "C", "C", "C", "C", "C", "C", "C", "C", "C", "C", "C", "C", "C", "C", "C", "C", "C", "C", "C", "C", "C", "C", "C", "C", "C", "C", "C", "C", "C", "C", "C", "C", "C", "C", "C", "C", "C", "C", "C", "C", "C", "C", "C", "H", "H", "H", "H", "H", "H", "H", "H", "H", "H", "H", "H", "Sn", "Sn", "Sn", "Sn", "Sn", "Pd", "Sn", "Pd", "Sn", "Sn", "Sn", "Sn", "Pd", "Sn", "Sn", "Pd", "Sn", "Sn", "Sn", "Sn"], "cartesian_positions_angstrom": [[-0.502, 7.311, -16.288], [0.129, 2.527, -15.542], [1.691, 6.674, -14.91], [2.774, 2.165, -15.112], [-1.253, 5.072, -14.814], [-3.824, 7.641, -13.513], [3.183, 4.308, -13.568], [-0.751, 7.631, -13.384], [-0.003, 10.365, -10.325], [3.776, 4.765, -10.326], [1.255, 1.206, -10.326], [-1.262, 8.327, -10.324], [1.252, 4.768, -10.33], [-2.517, 6.808, -10.326], [2.511, 6.803, -10.333], [1.254, 8.326, -10.331], [-1.26, 4.765, -10.332], [2.512, 3.246, -10.328], [-0.006, 3.246, -10.33], [-0.004, 6.809, -10.328], [-1.262, 1.798, -9.41], [1.254, 1.802, -9.41], [-3.778, 5.358, -9.414], [-1.262, 8.922, -9.408], [1.253, 5.36, -9.412], [-2.518, 6.211, -9.412], [-0.002, 9.772, -9.408], [2.514, 6.212, -9.415], [-1.261, 5.357, -9.416], [2.514, 2.653, -9.411], [-0.006, 6.213, -9.413], [-0.006, 2.655, -9.413], [-5.037, 7.126, -8.18], [-2.522, 7.124, -8.183], [-2.521, 3.564, -8.184], [-3.78, 8.01, -8.181], [2.516, 3.566, -8.182], [-0.003, 7.123, -8.183], [3.775, 4.448, -8.18], [-0.001, 3.568, -8.182], [1.258, 4.449, -8.181], [-1.262, 8.007, -8.18], [-1.262, 4.448, -8.183], [1.255, 8.007, -8.183], [2.514, 2.672, -6.921], [-0.004, 9.791, -6.922], [-0.005, 6.231, -6.922], [-2.521, 6.23, -6.922], [-0.001, 2.673, -6.924], [2.515, 6.231, -6.922], [1.256, 1.782, -6.92], [1.256, 5.342, -6.921], [-1.262, 5.339, -6.921], [-1.26, 1.783, -6.921], [-3.78, 5.34, -6.922], [-1.263, 8.901, -6.92], [2.516, 3.563, -5.664], [1.258, 4.453, -5.662], [-0.004, 7.121, -5.663], [-0.0, 3.562, -5.664], [-1.261, 4.45, -5.663], [-2.52, 7.121, -5.664], [-5.036, 7.122, -5.664], [-3.778, 8.012, -5.663], [1.254, 8.01, -5.664], [3.776, 4.452, -5.664], [-1.262, 8.01, -5.662], [-2.52, 3.562, -5.664], [1.258, 5.343, -4.404], [1.257, 1.782, -4.405], [-3.779, 5.34, -4.406], [-1.259, 1.781, -4.405], [-0.002, 6.23, -4.405], [2.516, 2.671, -4.405], [-1.262, 5.341, -4.405], [-2.521, 6.232, -4.405], [-1.26, 8.903, -4.405], [-0.001, 9.792, -4.406], [-0.001, 2.672, -4.406], [2.518, 6.231, -4.405], [-2.518, 7.121, -3.147], [1.259, 8.011, -3.147], [2.518, 3.561, -3.147], [-3.777, 8.011, -3.147], [0.0, 3.561, -3.147], [3.777, 4.451, -3.147], [0.0, 7.121, -3.147], [-1.259, 4.451, -3.147], [0.0, 0.0, -3.147], [-1.259, 8.011, -3.147], [-2.518, 3.561, -3.147], [1.259, 4.451, -3.147], [-1.259, 8.902, -1.888], [-2.518, 6.231, -1.888], [3.777, 5.341, -1.888], [2.518, 2.67, -1.888], [1.259, 5.341, -1.888], [0.0, 2.67, -1.888], [-3.777, 5.341, -1.888], [0.0, 6.231, -1.888], [1.259, 1.78, -1.888], [0.0, 9.792, -1.888], [-1.259, 5.341, -1.888], [2.518, 6.231, -1.888], [0.0, 0.0, -0.629], [-1.259, 8.011, -0.629], [0.0, 3.561, -0.629], [3.777, 4.451, -0.629], [-2.518, 3.561, -0.629], [1.259, 4.451, -0.629], [-2.518, 7.121, -0.629], [1.259, 8.011, -0.629], [2.518, 3.561, -0.629], [1.259, 0.89, -0.629], [0.0, 7.121, -0.629], [-1.259, 4.451, -0.629], [1.259, 1.78, 0.629], [0.0, 9.792, 0.629], [1.259, 5.341, 0.629], [0.0, 2.67, 0.629], [-1.259, 5.341, 0.629], [2.518, 6.231, 0.629], [-1.259, 8.902, 0.629], [-2.518, 6.231, 0.629], [-1.259, 1.78, 0.629], [2.518, 2.67, 0.629], [-3.777, 5.341, 0.629], [0.0, 6.231, 0.629], [2.518, 3.561, 1.888], [1.259, 0.89, 1.888], [-2.518, 3.561, 1.888], [1.259, 4.451, 1.888], [0.0, 7.121, 1.888], [-1.259, 4.451, 1.888], [0.0, 0.0, 1.888], [-1.259, 8.011, 1.888], [0.0, 3.561, 1.888], [3.777, 4.451, 1.888], [-2.518, 7.121, 1.888], [1.259, 8.011, 1.888], [-1.259, 1.78, 3.147], [2.518, 2.67, 3.147], [-1.259, 5.341, 3.147], [2.518, 6.231, 3.147], [-3.777, 5.341, 3.147], [0.0, 6.231, 3.147], [1.259, 1.78, 3.147], [0.0, 9.792, 3.147], [1.259, 5.341, 3.147], [0.0, 2.67, 3.147], [-1.259, 8.902, 3.147], [-2.518, 6.231, 3.147], [-2.517, 3.561, 4.405], [-0.0, 7.122, 4.405], [-2.517, 7.121, 4.405], [-0.001, 3.561, 4.405], [0.001, 0.001, 4.405], [1.258, 4.45, 4.405], [2.518, 3.561, 4.405], [-1.259, 8.014, 4.406], [-3.776, 8.012, 4.406], [1.26, 8.012, 4.405], [3.777, 4.45, 4.405], [-1.259, 4.452, 4.405], [1.259, 5.341, 5.664], [0.001, 9.792, 5.664], [2.518, 6.232, 5.664], [-0.001, 2.671, 5.664], [-1.259, 8.904, 5.665], [-2.517, 6.232, 5.665], [-1.259, 5.343, 5.664], [-3.775, 5.343, 5.663], [1.258, 1.781, 5.664], [0.0, 6.231, 5.663], [2.517, 2.671, 5.664], [3.776, 5.34, 5.664], [1.258, 4.45, 6.922], [-1.259, 4.452, 6.923], [-5.035, 7.122, 6.924], [1.26, 8.012, 6.922], [-1.258, 8.013, 6.923], [3.776, 4.45, 6.924], [2.518, 3.561, 6.923], [-3.777, 8.013, 6.923], [-2.518, 7.122, 6.924], [-0.0, 3.56, 6.922], [0.0, 7.121, 6.921], [-2.517, 3.56, 6.922], [-0.0, 6.23, 8.182], [3.777, 5.344, 8.185], [-1.259, 5.344, 8.185], [-2.518, 6.229, 8.185], [1.26, 1.784, 8.185], [2.52, 2.667, 8.184], [0.001, 9.789, 8.184], [1.258, 5.344, 8.183], [0.0, 2.667, 8.184], [-1.257, 8.905, 8.185], [2.518, 6.228, 8.184], [-3.776, 5.345, 8.184], [0.002, 7.14, 9.411], [3.776, 4.434, 9.417], [-3.777, 7.995, 9.416], [0.001, 3.579, 9.414], [-2.518, 7.142, 9.417], [2.518, 3.58, 9.415], [0.0, 0.021, 9.415], [-2.517, 3.579, 9.414], [-1.258, 4.43, 9.414], [-1.257, 7.994, 9.415], [1.26, 4.432, 9.414], [1.26, 7.992, 9.412], [0.003, 6.546, 10.328], [1.254, 1.467, 10.333], [-2.516, 6.551, 10.334], [0.001, 2.984, 10.33], [3.773, 5.026, 10.336], [0.002, 10.113, 10.334], [2.517, 2.985, 10.331], [-1.256, 8.583, 10.335], [2.52, 6.546, 10.331], [1.259, 5.025, 10.332], [-1.256, 5.023, 10.331], [1.259, 8.58, 10.332], [0.321, 6.802, 13.398], [1.42, 3.004, 13.583], [-1.641, 3.233, 13.522], [0.818, 9.366, 14.828], [-2.121, 7.758, 14.935], [1.836, 5.149, 15.124], [-0.554, 1.233, 15.555], [0.078, 7.126, 16.303], [-0.647, 4.553, 15.96], [2.048, 2.896, 16.707], [-3.873, 5.532, 17.843], [2.1, 6.146, 17.793], [-0.298, 2.644, 17.978], [-1.309, 6.997, 18.616], [4.087, 3.695, 18.976], [-1.962, 4.49, 19.616], [0.678, 4.547, 19.798], [1.616, 1.602, 19.746], [0.728, 7.798, 20.886], [-1.613, 2.576, 21.626]]}}], "notes_on_the_results": {"notes": ["at hole barriers under 0.59 eV the Fermi level is inside r²SCAN's own valence band, whose holes may hold the barrier up", "the search could add or remove atoms at the chemical potentials given, as if from a reservoir, and the interface energy includes what that gained; had the two crystals been their only source, with pure elements left over, the same cells would give −0.28 J/m², or less if those elements reacted in turn"]}, "run_times": ["structure search with the learned potential PET-MAD (244 atoms): 1,729 s on 16 vCPUs (AMD EPYC).", "r²SCAN relaxation in our DFT code (244 atoms): 382 s on 16 vCPUs (AMD EPYC).", "r²SCAN single point in our DFT code (244 atoms): 880 s on 16 vCPUs (Intel Xeon)."]}